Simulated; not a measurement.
{"material": "amorphous SiO₂/largely crystalline HfO₂ with an oxide layer of 75% Sc and 25% Be", "family": "dipole layers between amorphous silica and largely crystalline hafnia", "design": {"dopant": "Be", "codopant": "Sc", "share": 75}, "added_cations_1e14_per_cm2": {"Be": 1.81, "Sc": 5.44}, "method": "Learned potentials made this structure. NEP89 quenched the two films, and PET-MAD relaxed them, and then, with every mass set to 25 u, melted the middle of the stack at 5000 K, held it at 3200 K for 4.5 ps, cooled it to 1400 K in 9 ps and then to 100 K, and relaxed it. r²SCAN at 500 eV (PAW, Γ point, dipole correction) then relaxed it for up to 12 steps, towards 0.12 eV/Å. Atoms tagged 0 stayed where the potentials put them, and those tagged 2 moved as one body. The undoped stacks' and crystalline oxides' values were calculated beforehand in the DFT code, with the same PAW files. A threshold shift is the vacuum step of a blank, which is the same stack with a layer of HfO₂, less this stack's.", "check_against_measurements": "This method missed its check: for six elements, differences between mean shifts were 0.32 V off, where 0.25 was allowed and predicting no change gives 0.44. That supports a large change's direction, and not its size. The other quantities are unchecked. No measured shift was compared for Be. Measured with Sc alone, in other stacks: −0.05 V for a whole film of its oxide, with fixed charge taken out (Adachi et al., ECS Transactions 11(4), 157, 2007).", "limits": "There is no silicon channel, gate metal or fixed charge, and the layer was put at the interface by hand. The potentials have no explicit long-range electrostatics. PET-MAD's energies favour large dipoles more than r²SCAN's do, so it probably exaggerates differences between layers. The slab's free faces can set its gap. The melt's height is fixed by an assumed volume for each oxide, which the added thickness mostly repeats.", "note": "This is one small glass. Its step scatters from glass to glass by 0.6 to 1.2 V, depending on the layer, so only the mean of many is a prediction. A state's shares are as the DFT code divides it among the atoms, and another division would give other shares.", "zero_of_the_shifts": "The blank only adds HfO₂ to HfO₂, which should shift nothing, yet its vacuum step lies 0.26 ± 0.05 V from that of the stack with no layer, for an unknown cause. So the zero of these shifts is unsure by about that much, and those from the blank were mostly more negative than the measured ones. This layer's mean shift is negative from the blank and positive from the stack with no layer, so the calculation doesn't show which way it moves a threshold.", "threshold_shift_of_all_cells_V": {"mean": -0.103, "standard_error": 0.061, "cells": 128, "mean_from_the_stack_with_no_layer": 0.162}, "r2SCAN": {"vacuum_step_hafnia_less_silica_eV": -2.397, "slab_gap_eV": 4.161, "highest_filled_state_shares": {"O": 0.95, "Si": 0.03, "Hf": 0.01, "Sc": 0.01, "Be": 0.0}, "lowest_empty_state_shares": {"O": 0.4, "Si": 0.0, "Hf": 0.6, "Sc": 0.01, "Be": 0.0}, "threshold_shift_V": 1.107, "largest_force_left_eV_per_angstrom": 0.069, "dopants": {"Be": {"effective_coordination_number": 2.97, "oxygen_bond_angstrom": 1.542, "share_of_its_oxygens_on_Si": 0.2, "share_of_its_oxygens_on_Hf": 0.4}, "Sc": {"effective_coordination_number": 5.08, "oxygen_bond_angstrom": 2.095, "share_of_its_oxygens_on_Si": 0.33, "share_of_its_oxygens_on_Hf": 0.67}}, "Si_O_Si_bridges": 42, "oxygens_on_one_Si": 12, "O_O_bonds": 0}, "structure_from_the_learned_potentials": {"cell_angstrom": [10.5, 10.5, 29.0], "elements": "O Si O Si O O O Si Si Si Si O O O O O O O Si O O O O O O O O Si Si O O O Si Si Si Si O O O O O Si O Si Si O O Si O O O Si Si Si O O Si O O O O O O O O O O Si Si O O Si O O O Hf Hf O O O O Hf Hf O O Hf O O O Hf Hf O Hf O O O O O O Hf Hf Hf O Hf Hf O O O O O O O O O Hf Hf Hf O O O O Hf Hf O O O Hf O O Hf O Hf Hf O Hf O O O O Hf O O O O Sc Sc O Sc O Be O O Be O Sc O O Sc O O O Sc O", "tags": "0001110010001000011100110010001011000011000011100001111111001111101111101221112211222212211111211122221112111111111222212222221111212121221222221111111111111111111", "positions_angstrom": [[5.39, 8.342, 6.083], [2.246, 3.444, 6.167], [2.34, 6.485, 8.151], [3.586, 9.037, 11.071], [9.084, 5.388, 10.847], [6.306, 8.868, 13.795], [1.194, 2.421, 5.45], [0.856, 8.887, 6.666], [7.831, 4.556, 10.329], [4.861, 2.137, 6.782], [2.404, 6.354, 6.522], [0.125, 1.775, 7.775], [9.565, 9.13, 10.674], [1.341, 10.381, 6.228], [5.27, 7.155, 8.399], [6.27, 3.005, 6.794], [5.158, 4.375, 8.642], [4.154, 3.054, 10.887], [1.761, 0.765, 11.253], [7.362, 5.873, 13.606], [3.773, 2.955, 5.875], [7.704, 4.504, 8.677], [10.038, 7.591, 12.793], [5.463, 4.16, 12.882], [3.962, 6.274, 6.153], [1.108, 8.76, 8.263], [2.539, 8.035, 10.336], [6.443, 4.4, 7.646], [5.823, 9.786, 6.697], [7.312, 9.922, 6.108], [7.775, 0.377, 10.683], [1.628, 7.661, 5.927], [6.142, 5.557, 12.551], [4.826, 2.778, 12.388], [0.986, 2.712, 8.755], [5.941, 8.342, 9.254], [6.418, 5.698, 6.654], [5.719, 9.681, 8.326], [1.497, 1.73, 12.507], [1.038, 9.895, 11.856], [4.353, 1.982, 8.333], [0.433, 1.247, 6.271], [5.031, 0.62, 6.223], [8.786, 10.09, 6.661], [10.162, 9.112, 12.183], [5.079, 8.638, 10.575], [3.699, 8.864, 12.676], [1.553, 7.498, 9.165], [9.752, 8.802, 6.398], [9.444, 0.815, 5.809], [1.853, 4.984, 5.832], [5.03, 2.758, 16.151], [0.131, 5.182, 10.444], [4.846, 8.141, 13.566], [4.032, 7.326, 18.737], [6.051, 1.702, 12.186], [7.109, 1.802, 10.955], [3.211, 0.108, 10.849], [0.121, 3.906, 9.402], [8.699, 10.322, 8.276], [7.502, 8.333, 9.583], [6.593, 5.418, 10.99], [5.043, 6.7, 12.855], [0.37, 6.613, 9.719], [1.396, 1.651, 9.934], [2.088, 3.343, 7.766], [1.04, 5.037, 11.743], [8.396, 9.7, 9.749], [4.893, 2.974, 9.451], [6.32, 2.25, 9.643], [8.072, 3.108, 11.102], [5.295, 6.881, 6.797], [10.285, 1.884, 15.032], [7.83, 0.568, 23.546], [7.501, 9.318, 21.733], [5.317, 5.882, 19.274], [4.78, 2.369, 19.49], [0.903, 7.582, 19.919], [10.27, 0.573, 23.496], [4.973, 9.324, 21.537], [9.658, 8.418, 15.583], [2.355, 3.823, 17.967], [1.139, 4.068, 22.022], [2.578, 4.067, 23.548], [5.02, 7.573, 23.495], [8.975, 5.818, 23.122], [8.388, 9.346, 19.086], [7.829, 4.068, 23.55], [2.252, 2.318, 21.734], [10.228, 2.405, 19.435], [10.236, 9.226, 19.325], [3.866, 4.405, 19.087], [7.526, 3.557, 18.33], [6.02, 9.186, 17.488], [2.579, 0.567, 23.548], [0.756, 2.484, 17.61], [1.725, 6.918, 14.657], [0.709, 0.576, 19.782], [7.502, 2.32, 21.735], [3.724, 5.818, 23.123], [3.725, 9.317, 23.122], [6.389, 4.07, 22.023], [9.672, 7.264, 18.07], [10.483, 5.833, 19.292], [1.906, 0.526, 17.604], [2.251, 9.318, 21.733], [3.005, 1.936, 18.734], [6.263, 7.58, 19.928], [7.336, 7.278, 15.847], [1.118, 4.052, 19.836], [5.85, 3.98, 15.493], [5.172, 1.238, 15.641], [9.106, 4.361, 19.317], [6.226, 3.95, 19.937], [2.01, 2.195, 14.31], [1.138, 0.568, 22.022], [8.975, 2.319, 23.124], [10.27, 4.074, 23.492], [10.224, 2.325, 21.538], [0.919, 5.24, 17.489], [7.83, 7.568, 23.547], [1.139, 7.568, 22.02], [8.975, 9.318, 23.122], [2.579, 7.567, 23.546], [10.223, 9.327, 21.536], [10.223, 5.827, 21.537], [5.16, 9.19, 19.248], [2.117, 7.949, 16.846], [8.506, 1.883, 18.787], [7.349, 5.303, 15.651], [2.252, 5.817, 21.733], [9.725, 10.494, 15.349], [6.389, 7.568, 22.022], [4.215, 8.25, 15.082], [6.388, 0.568, 22.021], [6.604, 5.442, 17.77], [7.502, 5.817, 21.736], [10.27, 7.573, 23.493], [5.696, 0.599, 19.82], [3.724, 2.317, 23.124], [4.974, 2.324, 21.539], [5.019, 4.072, 23.495], [5.02, 0.57, 23.494], [4.973, 5.827, 21.538], [8.047, 8.572, 17.264], [5.831, 9.925, 15.613], [9.623, 5.606, 15.125], [0.624, 5.793, 13.5], [2.072, 0.644, 15.677], [2.774, 7.742, 15.435], [8.375, 3.783, 16.536], [1.276, 4.028, 14.594], [2.979, 8.187, 18.039], [3.825, 2.332, 13.532], [0.391, 6.993, 16.275], [9.333, 9.887, 13.404], [3.238, 9.691, 18.46], [8.287, 7.882, 14.095], [0.108, 10.101, 17.419], [3.44, 3.208, 16.347], [5.711, 2.629, 17.704], [10.286, 3.707, 15.893], [7.877, 10.275, 15.92]]}, "structure_after_r2SCAN": {"cell_angstrom": [10.5, 10.5, 29.0], "elements": "O Si O Si O O O Si Si Si Si O O O O O O O Si O O O O O O O O Si Si O O O Si Si Si Si O O O O O Si O Si Si O O Si O O O Si Si Si O O Si O O O O O O O O O O Si Si O O Si O O O Hf Hf O O O O Hf Hf O O Hf O O O Hf Hf O Hf O O O O O O Hf Hf Hf O Hf Hf O O O O O O O O O Hf Hf Hf O O O O Hf Hf O O O Hf O O Hf O Hf Hf O Hf O O O O Hf O O O O Sc Sc O Sc O Be O O Be O Sc O O Sc O O O Sc O", "tags": "0001110010001000011100110010001011000011000011100001111111001111101111101221112211222212211111211122221112111111111222212222221111212121221222221111111111111111111", "positions_angstrom": [[5.39, 8.342, 6.083], [2.246, 3.444, 6.167], [2.34, 6.485, 8.151], [3.608, 9.031, 11.058], [9.12, 5.392, 10.863], [6.429, 8.896, 13.689], [1.194, 2.421, 5.45], [0.856, 8.887, 6.666], [7.874, 4.57, 10.31], [4.861, 2.137, 6.782], [2.404, 6.354, 6.522], [0.125, 1.775, 7.775], [9.626, 9.132, 10.623], [1.341, 10.381, 6.228], [5.27, 7.155, 8.399], [6.27, 3.005, 6.794], [5.158, 4.375, 8.642], [4.215, 3.056, 10.89], [1.849, 0.774, 11.208], [7.476, 5.935, 13.513], [3.773, 2.955, 5.875], [7.704, 4.504, 8.677], [10.162, 7.607, 12.731], [5.581, 4.186, 12.843], [3.962, 6.274, 6.153], [1.108, 8.76, 8.263], [2.547, 8.029, 10.338], [6.443, 4.4, 7.646], [5.823, 9.786, 6.697], [7.312, 9.922, 6.108], [7.836, 0.379, 10.684], [1.628, 7.661, 5.927], [6.226, 5.592, 12.5], [4.935, 2.806, 12.361], [0.986, 2.712, 8.755], [5.941, 8.342, 9.254], [6.418, 5.698, 6.654], [5.719, 9.681, 8.326], [1.631, 1.716, 12.486], [1.128, 9.901, 11.787], [4.353, 1.982, 8.333], [0.433, 1.247, 6.271], [5.031, 0.62, 6.223], [8.786, 10.09, 6.661], [10.259, 9.12, 12.108], [5.097, 8.614, 10.583], [3.757, 8.886, 12.667], [1.553, 7.498, 9.165], [9.752, 8.802, 6.398], [9.444, 0.815, 5.809], [1.853, 4.984, 5.832], [5.237, 2.812, 16.034], [0.154, 5.189, 10.42], [4.956, 8.176, 13.504], [4.259, 7.368, 18.621], [6.137, 1.714, 12.173], [7.168, 1.808, 10.922], [3.288, 0.108, 10.798], [0.121, 3.906, 9.402], [8.699, 10.322, 8.276], [7.503, 8.342, 9.603], [6.637, 5.454, 10.935], [5.121, 6.724, 12.813], [0.356, 6.625, 9.702], [1.439, 1.668, 9.922], [2.088, 3.343, 7.766], [1.118, 5.037, 11.676], [8.418, 9.695, 9.74], [4.923, 2.966, 9.44], [6.352, 2.238, 9.619], [8.119, 3.119, 11.07], [5.295, 6.881, 6.797], [10.491, 1.9, 14.994], [8.086, 0.62, 23.416], [7.758, 9.37, 21.602], [5.553, 5.934, 19.144], [5.005, 2.421, 19.363], [1.16, 7.617, 19.792], [10.527, 0.625, 23.365], [5.229, 9.376, 21.406], [9.825, 8.459, 15.501], [2.584, 3.882, 17.849], [1.396, 4.12, 21.891], [2.835, 4.119, 23.418], [5.276, 7.625, 23.364], [9.232, 5.87, 22.991], [8.625, 9.402, 18.985], [8.086, 4.12, 23.42], [2.509, 2.37, 21.603], [10.454, 2.462, 19.312], [10.466, 9.26, 19.193], [4.098, 4.462, 18.963], [7.756, 3.59, 18.206], [6.226, 9.231, 17.385], [2.836, 0.619, 23.417], [0.976, 2.543, 17.505], [1.892, 6.969, 14.575], [0.947, 0.628, 19.65], [7.758, 2.372, 21.604], [3.98, 5.87, 22.992], [3.981, 9.369, 22.991], [6.646, 4.122, 21.892], [9.87, 7.31, 17.986], [10.712, 5.877, 19.172], [2.12, 0.57, 17.524], [2.508, 9.37, 21.603], [3.232, 1.996, 18.613], [6.504, 7.63, 19.798], [7.52, 7.336, 15.746], [1.362, 4.109, 19.721], [6.04, 4.048, 15.391], [5.397, 1.295, 15.533], [9.345, 4.402, 19.183], [6.465, 3.998, 19.812], [2.156, 2.225, 14.266], [1.395, 0.62, 21.892], [9.232, 2.371, 22.993], [10.527, 4.126, 23.361], [10.481, 2.377, 21.407], [1.12, 5.28, 17.368], [8.087, 7.62, 23.417], [1.396, 7.62, 21.889], [9.231, 9.37, 22.992], [2.836, 7.619, 23.415], [10.48, 9.379, 21.405], [10.48, 5.879, 21.406], [5.376, 9.241, 19.137], [2.296, 7.989, 16.778], [8.734, 1.927, 18.673], [7.545, 5.354, 15.546], [2.508, 5.869, 21.603], [9.887, 10.514, 15.268], [6.646, 7.62, 21.891], [4.383, 8.269, 15.039], [6.645, 0.62, 21.891], [6.841, 5.496, 17.654], [7.759, 5.869, 21.605], [10.527, 7.625, 23.362], [5.924, 0.653, 19.693], [3.981, 2.369, 22.993], [5.231, 2.376, 21.409], [5.276, 4.124, 23.364], [5.277, 0.622, 23.363], [5.23, 5.879, 21.407], [8.233, 8.602, 17.18], [6.025, 9.969, 15.508], [9.786, 5.652, 15.039], [0.776, 5.814, 13.432], [2.324, 0.681, 15.616], [2.939, 7.778, 15.367], [8.552, 3.797, 16.405], [1.436, 4.078, 14.517], [3.197, 8.232, 17.943], [3.96, 2.372, 13.524], [0.573, 7.046, 16.176], [9.447, 9.904, 13.33], [3.462, 9.735, 18.363], [8.414, 7.929, 13.991], [0.313, 10.151, 17.303], [3.652, 3.269, 16.242], [5.928, 2.682, 17.586], [10.472, 3.743, 15.824], [8.047, 10.3, 15.833]]}, "run_times": ["melt and quench of 2 cells with the learned potential PET-MAD, 64 runs (163 atoms): 2,626 to 5,977 s each on 4 vCPUs (AMD EPYC, Intel Xeon).", "r²SCAN relaxation, 128 runs (163 atoms): 97 to 1,027 s each on 16 vCPUs (AMD EPYC, Intel Xeon).", "HSE06 single point, 4 runs (163 atoms): 608 to 987 s each on 16 vCPUs (AMD EPYC, Intel Xeon)."]}